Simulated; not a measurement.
{"formula": "Ta2O5", "space_group": "Pbam", "property": "phonon spectrum", "method": {"name": "harmonic phonons by finite displacements in r²SCAN", "program": "The DFT code for the forces and phonopy 4.13 for the interpolation, with our own scripts for the force constants and sums", "known_error": "In our tests of r²SCAN on insulators without moments, the highest optical frequency at Γ, without any longitudinal shift, was typically 1.3% from the measured one (91 crystals) and the entropy at 298 K 1.2% (62), with nine in ten within about 6 and 4%, but one soft polar mode was 30% too low."}, "notes": ["The force constants are from frozen waves at 9 distinct wavevectors, on a superlattice that is at least 13 Å across. One further wave was calculated apart, and the interpolation doesn't use it.", "The LO–TO splitting is from Born charges and ε∞ found by perturbation theory with r²SCAN.", "The optical frequencies at Γ are without the shift of the longitudinal modes.", "The sums over the modes are given whether or not the crystal survives to each temperature, and leave out anharmonicity and thermal expansion.", "An instability between the calculated wavevectors could be missed, as could a weak one to a uniform strain.", "The Debye temperature is that of a Debye spectrum with the same mean frequency, and can lie far from the usual one, which rests on the sound waves.", "Wavevectors q are in the reciprocal axes of the conventional cell.", "The values leave out spin–orbit coupling.", "The remaining notes are on the crystal's structure and ground state.", "In a wide-gap oxide of Ti, V, Nb, Ta, Mo or W, the gap in r²SCAN is typically 0 to 15% below the measured edge of absorption, by our tests."], "caution": "Some of these results are doubtful; see the notes after them.", "values": {"has_imaginary_modes": null, "highest_frequency_cm-1": 1029, "optical_frequencies_at_gamma_cm-1": [42, 53, 58, 75, 89, 144, 154, 168, 179, 184, 200, 203, 208, 243, 252, 267, 276, 281, 288, 298, 333, 342, 352, 386, 391, 445, 448, 458, 468, 623, 624, 626, 626, 680, 780, 789, 956, 1014, 1021], "highest_longitudinal_frequency_at_gamma_cm-1": 1025, "frequencies_at_zone_boundary_cm-1": {"q = (1/2, 1/2, 0)": [4, 4, 39, 39, 68, 68, 113, 113, 141, 141, 164, 164, 200, 200, 219, 219, 247, 247, 273, 273, 295, 295, 311, 311, 351, 351, 356, 356, 465, 465, 471, 471, 625, 625, 625, 625, 705, 705, 959, 959, 1007, 1007], "q = (0, 1/2, 0)": [17, 17, 31, 31, 84, 84, 85, 85, 119, 119, 174, 174, 186, 186, 228, 228, 261, 261, 274, 274, 289, 289, 333, 333, 368, 368, 384, 384, 447, 447, 464, 464, 624, 624, 626, 626, 785, 785, 950, 950, 1020, 1020], "q = (1/2, 0, 0)": [39, 39, 48, 48, 68, 68, 105, 105, 144, 144, 153, 153, 219, 219, 220, 220, 246, 246, 258, 258, 295, 295, 318, 318, 349, 349, 355, 355, 465, 465, 471, 471, 625, 625, 625, 625, 708, 708, 959, 959, 1007, 1007], "q = (0, 0, 1/2)": [50, 55, 70, 75, 80, 98, 124, 126, 144, 151, 172, 188, 226, 228, 230, 231, 251, 251, 269, 278, 299, 331, 356, 358, 370, 399, 426, 427, 428, 430, 442, 443, 621, 628, 681, 684, 769, 778, 894, 955, 1001, 1029], "q = (0, 1/2, 1/2)": [64, 64, 74, 74, 106, 106, 113, 113, 131, 131, 199, 199, 216, 216, 233, 233, 252, 252, 269, 269, 323, 323, 347, 347, 390, 390, 426, 426, 429, 429, 443, 443, 624, 624, 682, 682, 774, 774, 922, 922, 1019, 1019], "q = (1/2, 1/2, 1/2)": [69, 69, 78, 78, 124, 124, 142, 142, 154, 154, 176, 176, 192, 192, 218, 218, 268, 268, 302, 302, 325, 325, 332, 332, 387, 387, 415, 415, 440, 440, 440, 440, 625, 625, 711, 711, 716, 716, 963, 963, 1002, 1002], "q = (1/2, 0, 1/2)": [71, 71, 89, 89, 121, 121, 123, 123, 164, 164, 178, 178, 193, 193, 219, 219, 267, 267, 299, 299, 326, 326, 333, 333, 387, 387, 415, 415, 439, 439, 442, 442, 625, 625, 708, 708, 720, 720, 963, 963, 1003, 1003]}, "dispersion_cm-1": {"(ζ, 0, 0)": {"ζ = 0": [0, 0, 0, 42, 53, 58, 75, 89, 144, 154, 168, 184, 196, 200, 203, 208, 243, 252, 267, 276, 281, 292, 298, 333, 352, 366, 386, 391, 448, 458, 460, 468, 623, 624, 626, 627, 680, 789, 921, 981, 1014, 1021], "ζ = 1/4*": [22, 22, 32, 52, 59, 77, 82, 96, 126, 157, 164, 175, 186, 203, 222, 237, 246, 248, 253, 265, 288, 298, 298, 331, 346, 362, 362, 379, 460, 462, 464, 471, 616, 618, 632, 633, 686, 752, 935, 989, 994, 1019], "ζ = 1/2": [39, 39, 48, 48, 68, 68, 105, 105, 144, 144, 153, 153, 219, 219, 220, 220, 246, 246, 258, 258, 295, 295, 318, 318, 349, 349, 355, 355, 465, 465, 471, 471, 625, 625, 625, 625, 708, 708, 959, 959, 1007, 1007]}, "(0, ζ, 0)": {"ζ = 0": [0, 0, 0, 42, 53, 58, 75, 89, 144, 162, 168, 179, 184, 200, 203, 208, 252, 267, 276, 281, 288, 298, 333, 342, 352, 364, 386, 391, 445, 450, 458, 468, 623, 624, 626, 627, 780, 789, 945, 956, 1014, 1025], "ζ = 1/4*": [13, 15, 16, 45, 58, 70, 80, 88, 131, 146, 174, 175, 176, 201, 212, 224, 249, 270, 276, 280, 283, 295, 332, 336, 361, 366, 384, 388, 446, 449, 460, 467, 623, 624, 626, 626, 781, 788, 946, 954, 1016, 1023], "ζ = 1/2": [17, 17, 31, 31, 84, 84, 85, 85, 119, 119, 174, 174, 186, 186, 228, 228, 261, 261, 274, 274, 289, 289, 333, 333, 368, 368, 384, 384, 447, 447, 464, 464, 624, 624, 626, 626, 785, 785, 950, 950, 1020, 1020]}, "(0, 0, ζ)": {"ζ = 0": [0, 0, 0, 42, 53, 58, 75, 89, 144, 154, 168, 179, 184, 200, 203, 208, 243, 252, 276, 281, 288, 298, 328, 333, 342, 352, 386, 391, 445, 448, 458, 468, 623, 626, 627, 680, 780, 789, 893, 956, 1014, 1021], "ζ = 1/4*": [40, 51, 59, 60, 101, 108, 128, 132, 144, 159, 161, 167, 191, 209, 225, 237, 238, 242, 249, 255, 292, 314, 344, 345, 381, 382, 397, 406, 426, 428, 445, 447, 635, 641, 668, 684, 773, 783, 895, 956, 1008, 1027], "ζ = 1/2": [50, 55, 70, 75, 80, 98, 124, 126, 144, 151, 172, 188, 226, 228, 230, 231, 251, 251, 269, 278, 299, 331, 356, 358, 370, 399, 426, 427, 428, 430, 442, 443, 621, 628, 681, 684, 769, 778, 894, 955, 1001, 1029]}}, "density_of_states": {"bin_width_cm-1": 100, "percent_of_modes": [13, 18, 19, 15, 12, 0, 9, 5, 0, 5, 4]}, "mean_frequency_cm-1": 376, "mean_frequency_by_element_cm-1": {"Ta": 195, "O": 449}, "debye_temperature_of_the_mean_frequency_K": 722, "widest_gap_cm-1": 144, "branch_groups": [{"branches": 32, "range_cm-1": [0, 472], "kinetic_energy_percent": {"O": 64, "Ta": 36}}, {"branches": 6, "range_cm-1": [616, 789], "kinetic_energy_percent": {"O": 95}}, {"branches": 4, "range_cm-1": [893, 1029], "kinetic_energy_percent": {"O": 97}}], "zero_point_energy_meV_per_atom": 70.0, "vibrational_free_energy_meV_per_atom": {"50 K": 70, "100 K": 67, "200 K": 56, "298 K": 38, "600 K": -55, "1000 K": -232}, "vibrational_entropy_J_per_K_mol_atoms": {"50 K": 2.3, "100 K": 6.5, "200 K": 14.8, "298 K": 21.6, "600 K": 36.2, "1000 K": 48.2}, "isochoric_heat_capacity_J_per_K_mol_atoms": {"50 K": 3.8, "100 K": 8.7, "200 K": 15.2, "298 K": 18.6, "600 K": 22.7, "1000 K": 24.1}, "isochoric_specific_heat_at_298_K_J_per_g_K": 0.295, "mean_on_site_force_constant_N_per_m": {"Ta": 671, "O": 261}, "rms_displacement_along_one_axis_at_298_K_Å": null, "rms_displacement_along_one_axis_at_0_K_Å": null, "rms_displacement_by_axis_at_298_K_Å": null}, "measured": ["Measured on Ta2O5 (phase not stated): heat capacity 133.2 J/(mol K).", "Measured on Ta2O5 (β): heat capacity 32.3 cal/(mol K), or 19.31 J/(K·mol of atoms) (298 K).", "Measured on Ta2O5 (phase not stated): heat capacity 135.1 J/(mol K), or 19.3 J/(K·mol of atoms) (298 K).", "Measured on Ta2O5 (β): standard entropy 143.1 J/(mol K) (298 K)."], "structure": {"cell": {"a": 5.604, "b": 12.122, "c": 3.564}, "sites": [["Ta", "4g", 0.1473, 0.1424, 0], ["O", "2a", 0, 0, 0], ["O", "4g", 0.1173, 0.7718, 0], ["O", "4h", 0.2363, 0.6179, 0.5]], "relaxed_in": "r²SCAN", "starting_structure": "a calculated one from the Alexandria database"}, "ground_state": {"method": "r²SCAN", "program": "dft", "energy_above_hull_meV_per_atom": 114, "magnetic_order": "none"}, "notes_on_the_results": {"notes": ["No mode is imaginary at the wavevectors that were calculated. Between them the interpolation dips to 22i cm⁻¹ in a few modes, which is probably its own error. Calculated directly at q = (1/3, 1/3, 0), where it gave 20i, the lowest mode is 7 cm⁻¹. At its other dips, calculated directly, the lowest mode is 8 cm⁻¹ at q = (1/8, 1/8, 0).", "The mode of 4 cm⁻¹ at q = (1/2, 1/2, 0) is within the calculation's noise of zero, and so might be imaginary.", "The zone's boundary is listed only where a wave doubles the cell. The softest mode there has 75% of its kinetic energy on Ta and 25% on O. O moves furthest.", "The displacements are unsettled and may be far off, and the sums at 50 to 200 K are less sure than the rest, since they rest on the longest waves, which the interpolation makes too soft.", "The dispersion's lines are in the reciprocal axes of the conventional cell, and run from Γ up to the wave that doubles the primitive cell. A point with * is interpolated, which is least sure for the lowest branches, and can make a real mode imaginary. At ζ = 0 the longitudinal modes have their shift for that direction. Here the interpolation may well make the lowest modes too soft.", "The remaining notes are on the crystal's structure and ground state.", "The crystal lies 114 meV per atom above another structure of this formula, one built by analogy with a form of Nb₂O₅, in space group C2/c.", "Another structure of this formula, one from the Materials Project in space group C2/m, lies 101 meV per atom below the crystal."]}, "run_times": {"this_property": ["r²SCAN single point, 19 runs (14 atoms): from 17 s to 28 s (both of those: 48 k-points) on 4 vCPUs (AMD EPYC), summing to 6.2 min.", "r²SCAN single point, 115 runs: from 10 s (28 atoms, 24 k-points) to 2.3 min (112 atoms, 10 k-points) on 16 vCPUs, summing to 50 min.", "r²SCAN DFPT permittivity and Born charges with their ground state (14 atoms, 48 k-points, further k-points of its own for the field's response): 11 s on 16 vCPUs (AMD EPYC).", "phonopy, phonon spectrum and thermal properties from given force constants (14 atoms): 3 s on 4 vCPUs (AMD EPYC).", "phonopy, phonon density of states from given force constants (14 atoms): 2 s on 4 vCPUs (AMD EPYC).", "phonopy, phonon dispersion from given force constants (14 atoms): 1 s on 4 vCPUs (AMD EPYC).", "Together these used 14 vCPU-hours."]}}